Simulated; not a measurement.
{"formula": "Ge0.25Pt0.75O2", "space_group": "P4_2/mnm", "property": "random alloy", "of": {"alloy": "Ge1-xPtxO2", "x": 0.75}, "method": {"name": "r²SCAN on a special quasirandom cell of 60 atoms, at 0 K and without the entropy of mixing; the gap is HSE06's without spin–orbit coupling, from that cell's highest filled level to its lowest empty one", "program": "The DFT code, and icet 4.0 for the arrangement", "known_error": "In our tests on nine compounds of Pd, Pt or Ir without moments, none an oxide, fluoride or chloride, HSE06 missed the measured gap by 0.3 eV on average, either way."}, "notes": ["The gap is that of one small arrangement, whose outermost levels may lie on a few atoms, so it can differ in a larger cell.", "Spin–orbit coupling is left out, which may narrow the gap.", "The distances are means over each shared site's 6 nearest atoms in the structure that is given, and leave out any bond that the cell has formed since.", "The formation energy is relative to fcc Pt, diamond Ge and O₂ molecules."], "caution": "Some of these results are doubtful; see the notes after them.", "structure": {"cell": {"a": 4.498, "c": 3.083}, "sites": [[{"Ge": 0.25, "Pt": 0.75}, "2a", 0, 0, 0], ["O", "4f", 0.308, 0.308, 0]], "relaxed_in": "r²SCAN", "starting_structure": "one between the relaxed GeO2 and PtO2, both begun in the structure of GeO2, which is a calculated one from the Materials Project"}, "values": {"band_gap_eV": 2.47, "mixing_energy_meV_per_atom": -16.6, "interaction_parameter_eV_per_shared_site": -0.265, "formation_energy_eV_per_atom": -0.911, "density_g_per_cm3": 10.46, "volume_Å3_per_atom": 10.39, "volume_above_vegards_law_percent": -0.8, "mean_lengths_of_the_given_structures_bonds_Å": {"Ge–O": 1.91, "Pt–O": 2.0}}, "ground_state": {"method": "r²SCAN", "program": "dft", "energy_above_hull_meV_per_atom": 12}, "notes_on_the_results": {"notes": ["The cell didn't keep the structure that is given, since the atoms of one kind of site moved 0.22 Å together, so its values are those of a distorted form.", "By a learned potential, PtO2 would distort in this structure and gain 26 meV per atom. Its energy and volume leave that out, while the alloy's cell was free to distort, so the mixing energy may be too low, and the departure from Vegard's law may be the distortion's.", "Among measured and predicted phases the hull is of PtO2 (Pnnm) and GeO2 (P4_2/mnm), and lies 29 meV per atom below the end members in this structure, from which the mixing energy is taken.", "Neither end member was found to have moments, and the cell was calculated without spin. Another cell, which was started with parallel spins on Pt, gave a mixing energy of −16.6 meV per atom, at x = 0.75.", "The structure is the supercell's average, in GeO2's symmetry, and the atoms lie up to 0.35 Å from its sites. A learned potential took the relaxation's first steps, and DFT finished it."]}, "run_times": {"this_property": ["r²SCAN single point, 2 runs (6 atoms): 5 s (648 k-points) and 6 s (160 k-points, spin-polarised) on 4 vCPUs (AMD EPYC).", "r²SCAN relaxation (6 atoms, 160 k-points, 7 steps): 8 s on 4 vCPUs (AMD EPYC).", "r²SCAN single point with band energies, 2 runs (6 atoms, 160 k-points): 4 s (bands at 3 k-points) and 6 s (bands at 118 k-points) on 4 vCPUs (AMD EPYC).", "The learned potential PET-MAD, first guess at the structure, which DFT may not use (6 atoms): 12 s on 4 vCPUs (AMD EPYC).", "r²SCAN single point, 12 runs: from 5 s (6 atoms, 300 k-points, light settings) to 15 s (12 atoms, 160 k-points, spin-polarised, light settings) on 4 vCPUs (AMD EPYC), summing to 97 s.", "r²SCAN single point, 2 runs (60 atoms, 168 k-points): 2.5 to 3.8 min each on 16 vCPUs (AMD EPYC).", "r²SCAN relaxation (6 atoms, 512 k-points, 6 steps): 10 s on 4 vCPUs (AMD EPYC).", "r²SCAN relaxation, 3 runs (60 atoms, 80 k-points, 7 steps): from 3.2 min to 8.5 min (spin-polarised) on 16 vCPUs (AMD EPYC), summing to 18 min.", "r²SCAN single point with band energies, 3 runs (6 atoms, 648 k-points): from 7 s (bands at 29 k-points) to 11 s (bands at 301 k-points) on 4 vCPUs (AMD EPYC), summing to 25 s.", "r²SCAN single point with band energies, 4 runs: from 6 s (6 atoms, 648 k-points, bands at 955 k-points) to 2.4 min (60 atoms, 18 k-points, bands at 119 k-points) on 16 vCPUs (AMD EPYC), summing to 5.1 min.", "The learned potential PET-OMat, relaxations of the shaken end members, with the choice of their supercell (60 atoms): 48 s on 4 vCPUs (AMD EPYC).", "icet and the learned potential PET-OMat, search for a special quasirandom structure, and its relaxation to start DFT from (60 atoms): 42 s on 4 vCPUs (AMD EPYC).", "HSE06 single point with band energies (60 atoms, 18 k-points, bands at 8 k-points): 2.4 min on 32 vCPUs (AMD EPYC).", "Together these used 9.4 vCPU-hours.", "Its runs, timed or not, include those on its pure end members."]}}